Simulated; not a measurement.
{"formula": "Cs2LiAs", "space_group": "Cmcm", "property": "relaxed structure and formation energy", "method": {"name": "r²SCAN+rVV10", "program": "dft", "known_error": "On compounds with a large volume per atom in our tests, it missed measured formation enthalpies by 0.06 eV per atom and volumes by 1.7% on average. Its competing phases and elements may have used any of our builds. Put on one zero, their energies agreed within 0.13 meV per atom in nine of ten, but about one magnetic run in fifty ended in another state."}, "notes": ["A learned potential took the relaxation's first steps, and DFT finished it. No distortion of lower symmetry was looked for, except any that an order of spins or orbitals brings, so the crystal may be unstable against one.", "The hull is built from a list of measured and predicted phases of these elements, in the same method. Most of those were relaxed by a learned potential and then loosely by DFT, which in a few left the potential's cell as it was.", "The formation energy is relative to bcc Cs, bcc Li and grey As.", "Our list of phases has no other structure of this formula, so none was compared.", "The gap in r²SCAN+rVV10 is typically 20 to 30% too narrow, by our tests."], "values": {"formation_energy_eV_per_atom": -0.603, "energy_above_hull_meV_per_atom": 0, "cohesive_energy_eV_per_atom": 2.16, "band_gap_eV": 1.33, "gap_is_direct": true, "least_direct_gap_eV": 1.33, "density_g_per_cm3": 3.96, "volume_Å3_per_atom": 36.43, "magnetic_order": "none", "dimensions_of_bonding": 3, "is_polar": false, "nearest_neighbours_Å": {"Li–As": 2.47, "Cs–Cs": 3.74}, "neighbours": {"Cs": "7 Cs at 3.74 to 4.45 Å, 4 As (1 at 3.80, 1 at 3.81 and 2 at 3.86 Å) and 4 Li (2 at 3.81 and 2 at 4.22 Å)", "Li": "2 As at 2.47 Å (180° apart), 2 Li at 3.22 Å and 8 Cs (4 at 3.81 and 4 at 4.22 Å)", "As": "2 Li at 2.47 Å (81° apart) and 8 Cs (2 at 3.80, 2 at 3.81 and 4 at 3.86 Å)"}, "lowest_mixture_of_other_formulas": [{"formula": "Cs3As", "space_group": "P6_3cm", "share_of_atoms": 0.5, "formation_energy_eV_per_atom": -0.464, "structure_is_from": "the Materials Project"}, {"formula": "CsLi2As", "space_group": "Pmmn", "share_of_atoms": 0.5, "formation_energy_eV_per_atom": -0.72, "structure_is_by_analogy": true}], "energy_above_that_mixture_meV_per_atom": -11}, "structure": {"cell": {"a": 11.195, "b": 8.088, "c": 6.437}, "sites": [["Cs", "8g", 0.167, 0.3591, 0.25], ["Li", "4a", 0, 0, 0], ["As", "4c", 0, 0.769, 0.25]], "relaxed_in": "r²SCAN+rVV10", "before_relaxation": {"source": "a calculated one, made by putting other elements into a structure from the Materials Project or the Crystallography Open Database and relaxing it with the learned potential PET-OMat", "space_group": "Cmcm", "cell": {"a": 11.382, "b": 8.306, "c": 6.597}, "sites": [["Cs", "8g", 0.1675, 0.3576, 0.25], ["Li", "4a", 0, 0, 0], ["As", "4c", 0, 0.7722, 0.25]]}}, "notes_on_the_results": {"notes": ["The relaxed crystal is itself among the listed phases, one from Alexandria.", "No moments survive from a start with parallel spins.", "The band gap is direct, at Γ."]}, "run_times": {"relaxation_and_ground_state": ["The learned potential PET-MAD, first guess at the structure, which DFT may not use (8 atoms): 13 s on 4 vCPUs (Intel Xeon).", "r²SCAN+rVV10 single point (8 atoms, 36 k-points, spin-polarised): 22 s on 4 vCPUs (Intel Xeon).", "r²SCAN+rVV10 relaxation (8 atoms, 36 k-points, 7 steps): 13 s on 4 vCPUs (Intel Xeon).", "r²SCAN+rVV10 relaxation (8 atoms, 144 k-points, 2 steps): 9 s on 16 vCPUs (Intel Xeon).", "r²SCAN+rVV10 single point with band energies, 3 runs (8 atoms, 36 k-points): from 7 s (bands at 14 k-points) to 25 s (bands at 55 k-points) on 4 vCPUs (Intel Xeon), summing to 45 s.", "Together these used 8.6 vCPU-minutes."]}}